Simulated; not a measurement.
{"formula": "ZnSe", "space_group": "P6_3mc", "property": "point defect", "of": {"defect": "F on Se's site"}, "method": {"name": "HSE06 supercell at one k-point, with the atoms held where r²SCAN left them after a search in PBEsol, and corrected for its size", "program": "VASP 6.6.1, with our DFT code for the band gap and the permittivities, and pydefect 0.10.1 for the correction", "known_error": "Twenty donors' levels were 0.13 eV from measured ones on average, but the eight deeper than 0.1 eV were 0.3 off and the worst 1.2."}, "notes": ["Charges from +1 to −1 were calculated, in a supercell of 48 atoms whose images lie 10.4 Å apart. There, at one mean-value k-point, away from Γ, VASP relaxed ten defect structures with PBEsol, and then, with r²SCAN, the best at each charge that the defect held. A relaxation stops, often at its first step in the second functional, once it is predicted to gain under 4 meV more in the first or 8 meV in the second, and that gain is counted. One that runs out of steps may have up to 50 meV left. The size correction (after Kumagai and Oba) uses a static permittivity of 9.1 to 9.6 by axis.", "Only the nearest neighbours are listed, so longer bonds may be left out.", "The remaining notes are on the crystal's structure and ground state.", "The gap in r²SCAN is typically 20 to 30% too narrow, by our tests."], "caution": "Some of these results are doubtful; see the notes after them.", "values": {"host_band_gap_eV": 2.46, "stable_charges": [1, -1], "transition_levels": [{"charges": "+1/-1", "above_valence_band_eV": 2.06, "below_conduction_band_eV": 0.39}]}, "structure": {"cell": {"a": 4, "c": 6.57}, "sites": [["Zn", "2b", "1/3", "2/3", 0], ["Se", "2b", "1/3", "2/3", 0.374]], "relaxed_in": "r²SCAN", "starting_structure": "a measured one from the Crystallography Open Database"}, "ground_state": {"method": "r²SCAN", "program": "our DFT code", "energy_above_hull_meV_per_atom": 0, "magnetic_order": "none"}, "notes_on_the_results": {"notes": ["VASP then ran HSE06 on three of the defect's structures and on the perfect cell, with the atoms held. Those are the states that were stable in r²SCAN or might become so, and the hybrid hasn't tested any other charge. The valence-band top is the perfect cell's highest level, moved by r²SCAN's step from its k-point to the true top, and the gap of 2.5 eV is HSE06's by our DFT code.", "As the Fermi level rises through the gap, the defect's charge goes from +1 to −1. (+1/−1) lies 2.06 eV above the valence-band top and 0.39 eV below the conduction-band bottom. It takes more than one electron at once (negative U), and there the charge 0 lies 0.37 eV higher by a hydrogen-like estimate.", "Counting from the valence-band top, the study from r²SCAN's energies, in the same gap, has (+1/−1) at 1.91 eV.", "At a charge of +1, it has 3 Zn at 2.21 Å, where Se had 4 Zn at 2.45 Å (of which 1 Zn is now 3.57 Å away), and lies 0.6 Å off the site. At a charge of −1, it has 3 Zn at 2.02 to 2.54 Å, where Se had 4 Zn at 2.45 Å (of which 1 Zn is now 3.09 Å away), and lies 1.1 Å off the site, and one Zn atom has moved 1.0 Å towards the defect's site.", "HSE06 often makes so wide a gap too narrow, by a few tenths of an eV or, in the widest, by over 2 eV, so levels may lie further from one edge or both than is given, and one just inside the true gap may be missed.", "Another form of this crystal is 4 meV per atom lower, so this one may be unstable to a distortion that this supercell can't hold."]}, "run_times": {"this_property": ["Our DFT code, r²SCAN single point (4 atoms, 144 k-points): 6 s on 4 vCPUs (AMD EPYC).", "Our DFT code, HSE06 single point (4 atoms, 144 k-points): 9 s on 16 vCPUs (AMD EPYC).", "Our DFT code, r²SCAN single point with band energies (4 atoms, 245 k-points, bands at 4 k-points): 7 s on 4 vCPUs (AMD EPYC).", "Our DFT code, r²SCAN DFPT Γ-point phonons, permittivity and Born charges with their ground state (4 atoms, 196 k-points, further k-points of its own for the field's response): 37 s on 4 vCPUs (AMD EPYC).", "pydefect, finite-size charge corrections, 11 runs: 2 to 3 s each on 4 vCPUs, summing to 24 s.", "Its runs, timed or not, include those on the perfect crystal, and the semilocal search for the defect's structures."]}}